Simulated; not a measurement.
{"formula": "Ti2CN", "space_group": "P4/mmm", "property": "dilute substitutional solute", "of": {"solute": "O", "on_the_site_of": "N"}, "method": {"name": "r²SCAN supercell, relaxed in a fixed cell and corrected for its strain", "program": "dft", "known_error": "In pure non-magnetic metals, plain r²SCAN missed 22 measured heats of solution by 0.13 eV on average and up to 0.5, 32 changes of volume by 0.6 Å³ and up to 3.8, with transition metals' the worst, and 18 bindings with a vacancy by 0.07 eV and up to 0.2, and all three heats at saturation were 0.3 to 0.7 eV too high; no compound was checked."}, "notes": ["One atom of O took the place of one of N in a supercell of 72 atoms that repeats every 9.6 Å, and the atoms were relaxed in the fixed cell.", "No site between the atoms was calculated. Each relaxation kept its starting symmetry, so a lower form with less would have been missed. Zero-point motion and the entropy of vibrations are left out."], "caution": "The crystal's structure or ground state is in some doubt; see the notes after the results.", "values": {"replaces": "N", "heat_of_solution_from_its_element_eV": -4.78, "chemical_potential_of_the_replaced_atom_for_that_heat_from_its_element_eV": -2.87, "heat_of_solution_at_saturation_eV": 0.03, "change_of_volume_Å3_per_solute_atom": 0.8}, "structure": {"cell": {"a": 3.025, "c": 4.275}, "sites": [["Ti", "1a", 0, 0, 0], ["Ti", "1d", 0.5, 0.5, 0.5], ["C", "1b", 0, 0, 0.5], ["N", "1c", 0.5, 0.5, 0]], "relaxed_in": "r²SCAN", "starting_structure": "an ordered model of a disordered alloy, made by putting other elements into a structure from the Materials Project or the Crystallography Open Database and relaxing it with the learned potential PET-OMat"}, "ground_state": {"method": "r²SCAN", "program": "dft", "energy_above_hull_meV_per_atom": 6, "magnetic_order": "none"}, "notes_on_the_results": {"notes": ["Its heat of solution on N is −4.78 eV, counted from O₂ molecules, so dissolving it gives off heat. That is for the growth of the host that favours the solute most, with a chemical potential, counted from the element at 0 K, of −2.87 eV for N, in equilibrium with solid Ti₆C₃N₂ (structure by analogy). At saturation the heat on N is 0.03 eV, with chemical potentials, counted from the elements at 0 K, of −4.44 eV for O and −2.51 eV for N, in equilibrium with solid Ti₃C₂N from Alexandria and solid Ti₆C₂ON₃ from Alexandria. That heat depends on how stable solid Ti₃C₂N and solid Ti₆C₂ON₃ really are, for which only a predicted structure was used. With little or no cost even then, it may dissolve far beyond the dilute limit, or form a compound that isn't listed. The other elements' sites weren't calculated, and may be cheaper.", "Relaxing moves the nearest atoms: 6 Ti by 0.08 Å outwards on average. By the cell's stress and the host's bulk modulus, each atom of O would swell the crystal by 0.8 Å³, or 9% of a mean atom's volume. No moment was put on the solute.", "The remaining notes are on the crystal's structure and ground state.", "The crystal lies 6 meV per atom above another structure of this formula, one from our own calculations in space group I4_1/amd."]}, "run_times": {"this_property": ["Choice of a supercell: 3 s on 16 vCPUs (AMD EPYC).", "r²SCAN single point, 5 runs: from 10 s (4 atoms, 3,888 k-points) to 2.5 min (72 atoms, 6×6×6 k-mesh) on 16 vCPUs (AMD EPYC), summing to 4.1 min.", "r²SCAN relaxation in a fixed cell, 2 runs (72 atoms, 3×3×3 k-mesh): 36 s (4 steps) and 46 s (7 steps) on 16 vCPUs (AMD EPYC).", "Together these used 89 vCPU-minutes.", "Its runs, timed or not, include those on the perfect crystal, but not any shared ones behind its elements' energies and its competing phases."]}}